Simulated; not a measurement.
{"formula": "ZnSe", "space_group": "R3m", "property": "relaxed structure and formation energy", "method": {"name": "r²SCAN", "program": "dft", "known_error": "On compounds other than oxides and halides in our tests, it missed measured formation enthalpies by 0.06 eV per atom and volumes by 1.6% on average. Its competing phases and elements may have used any of our builds. Put on one zero, their energies agreed within 0.13 meV per atom in nine of ten, but about one magnetic run in fifty ended in another state."}, "notes": ["A learned potential took the relaxation's first steps, and DFT finished it. No distortion of lower symmetry was looked for, except any that an order of spins or orbitals brings, so the crystal may be unstable against one.", "The hull is built from a list of measured and predicted phases of these elements, in the same method. Most of those were relaxed by a learned potential and then loosely by DFT, which in a few left the potential's cell as it was.", "A label such as Zn1 counts that element's sites, in the structure's order.", "The formation energy is relative to hcp Zn and trigonal Se.", "The gap in r²SCAN is typically 20 to 30% too narrow, by our tests."], "structure": {"cell": {"a": 4.002, "c": 29.531}, "sites": [["Zn", "3a", 0, 0, 0], ["Zn", "3a", 0, 0, 0.2224], ["Zn", "3a", 0, 0, 0.4446], ["Se", "3a", 0, 0, 0.0833], ["Se", "3a", 0, 0, 0.3054], ["Se", "3a", 0, 0, 0.5279]], "relaxed_in": "r²SCAN", "before_relaxation": {"source": "a calculated one from the Alexandria database", "space_group": "R3m", "cell": {"a": 4.043, "c": 29.822}, "sites": [["Zn", "3a", 0, 0, 0], ["Zn", "3a", 0, 0, 0.2223], ["Zn", "3a", 0, 0, 0.4446], ["Se", "3a", 0, 0, 0.0833], ["Se", "3a", 0, 0, 0.3054], ["Se", "3a", 0, 0, 0.5279]]}}, "values": {"formation_energy_eV_per_atom": -0.848, "energy_above_hull_meV_per_atom": 0, "cohesive_energy_eV_per_atom": 2.85, "band_gap_eV": 1.9, "gap_is_direct": true, "least_direct_gap_eV": 1.9, "density_g_per_cm3": 5.27, "volume_Å3_per_atom": 22.75, "magnetic_order": "none", "dimensions_of_bonding": 3, "is_polar": true, "nearest_neighbours_Å": {"Zn–Se": 2.45}, "neighbours": {"Zn1": "4 Se (3 at 2.45 and 1 at 2.46 Å) [ZnSe₄ tetrahedron]", "Zn2": "4 Se at 2.45 Å [ZnSe₄ tetrahedron]", "Zn3": "4 Se (3 at 2.45 and 1 at 2.46 Å) [ZnSe₄ tetrahedron]", "Se1": "4 Zn (3 at 2.45 and 1 at 2.46 Å)", "Se2": "4 Zn at 2.45 Å", "Se3": "4 Zn (3 at 2.45 and 1 at 2.46 Å)"}, "lowest_mixture_of_other_formulas": [{"formula": "ZnSe2", "space_group": "Pa-3", "share_of_atoms": 0.75, "formation_energy_eV_per_atom": -0.432, "structure_is_from": "the Materials Project"}, {"formula": "Zn", "share_of_atoms": 0.25}], "energy_above_that_mixture_meV_per_atom": -524}, "measured": ["Measured on ZnSe (F-43m): band gap 2.58 eV (298 K).", "Measured on ZnSe (F-43m): band gap 2.8 eV (bulk).", "Measured on ZnSe (F-43m): band gap 2.7 eV (p-type).", "Measured on ZnSe (zincblende, F-43m): band gap 2.7 eV (298 K).", "Measured on ZnSe (F-43m): band gap 2.82 eV.", "Measured on ZnSe (F-43m): cohesive energy 2.58 eV per atom (printed per chemical bond, four bonds per atom pair).", "Measured on ZnSe (phase not stated): cohesive energy 125 kcal/mol (four-coordinate structure).", "Measured on ZnSe (F-43m): cohesive energy 2.58 eV per atom (heats of formation).", "Measured on ZnSe (F-43m): density 5.27 g/cm³ (300 K).", "Measured on ZnSe (F-43m): density 5.26 g/cm³ (300 K).", "Measured on ZnSe (F-43m): formation enthalpy -0.8447 eV/atom (298 K).", "Measured on ZnSe (cubic, F-43m): formation enthalpy -168 kJ/mol.", "Measured on ZnSe (zincblende, F-43m): formation enthalpy -163.2 kJ/mol (300 K).", "Measured on ZnSe (F-43m): volume 22.55 Å³/atom (diffraction).", "Measured on ZnSe (F-43m): volume 22.76 Å³/atom (diffraction)."], "notes_on_the_results": {"notes": ["Through its 4 Se, each Zn shares corners with 12 Zn (Zn–Se–Zn 109 to 110°).", "Another structure of this formula, a measured one (COD 9008857) in space group F-43m, lies 3 meV per atom below the crystal, which counts as a tie, and has nearly the same volume.", "No moments survive from a start with parallel spins.", "The band gap is direct, at Γ."]}, "run_times": {"relaxation_and_ground_state": ["The learned potential PET-MAD, first guess at the structure, which DFT may not use (6 atoms): 9 s on 4 vCPUs (AMD EPYC).", "r²SCAN single point, 2 runs (6 atoms): 13 s (100 k-points, spin-polarised) and 22 s (392 k-points) on 4 vCPUs (AMD EPYC).", "r²SCAN relaxation (6 atoms, 100 k-points, 3 steps): 13 s on 4 vCPUs (AMD EPYC).", "r²SCAN single point with band energies, 2 runs (6 atoms, 100 k-points): 14 s (bands at 3 k-points) and 17 s (bands at 59 k-points) on 4 vCPUs.", "Together these used 5.9 vCPU-minutes."]}}